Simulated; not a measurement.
{"material": "amorphous Al₅₈Si₂₂Sr₂₀ oxide", "nominal_atomic_percent": {"Al": 23.11, "O": 60.16, "Si": 8.76, "Sr": 7.97}, "how_its_cells_were_made": "The learned potential PET-MAD-S 1.6 cooled 6 melts of about 102 atoms (starting temperature 3700 to 4500 K) at 81 to 99 K/ps, with its pressure corrected to DFT's, to 45% of their starting temperature, and then to 300 K in a few ps. VASP, in r²SCAN+rVV10 without spin, then relaxed each glass's atoms and volume at 0 K. Springs kept the hot anions from pairing. So fast a quench leaves more disorder than a real glass has, and the composition may really crystallise or unmix.", "cells": 6, "density": {"method": "The volume that VASP's r²SCAN+rVV10 gave after the learned potential's quench.", "known_error": "It was 4% from the measured density (root mean square) in 45 oxide glasses and dense films.", "g_per_cm3": 3.12}, "thermal_conductivity": {"method": "Calculated by the harmonic theory of Allen and Feldman, in r²SCAN+rVV10 without spin, by our plane-wave PAW DFT code. That relaxed each cell's atoms again at its volume, to 0.003 eV/Å, and found its force constants by perturbation theory, at 500 eV and Γ. They were interpolated to 4×4×4 wavevectors, with the long-ranged forces of the Born charges. A mode's diffusivity sums its couplings to the others by the heat flux, and we gave that sum's delta function a Gaussian's standard deviation of 1.3 to 1.4 meV, which is four spacings of the lower half of the modes. The modes have Bose–Einstein statistics, and the structure is frozen at every temperature. Anharmonicity, the long free paths of sound waves, any electrons' heat and a film's interfaces are left out.", "known_error": "It usually reads low, and it failed its check on films. For about 55 bulk oxide glasses at room temperature, it gave a median 0.8 of the measured value, and 0.65 to 1.1 for eight in ten. About a quarter of those were measured as diffusivities, which we multiplied by our own heat capacities. For 19 oxide and nitride films the median was 0.8 too, but that range was 0.5 to 1.6, and it predicted the changes between one laboratory's films no better than assuming none. In–Zn and In–Ga–Zn oxides read 0.45 to 0.75, and no oxide of Hf or Zr could be checked. Other temperatures are nearly unchecked, and the cold values can be much lower still, as Si₃N₄'s was at 100 K.", "numerical_tests": "In tests on three to fourteen oxide cells each, other k-points, a higher cutoff or HSE06 moved the value at 300 K by under 2%. Twice the atoms moved Al₂O₃'s by 2%, and SiO₂'s by −1 ± 8%. VASP's force constants, with our own sum, agreed within 3% in two cells.", "cautions": ["Some of these results are doubtful; see the notes after them."], "at_300_k_w_per_m_k": 0.88, "its_standard_error_over_the_cells": 0.02, "by_cell_at_300_k_w_per_m_k": {"1": 0.802, "2": 0.921, "3": 0.866, "4": 0.842, "5": 0.957, "6": 0.89}, "thermal_diffusivity_at_300_k_mm2_per_s": 0.433, "by_temperature_w_per_m_k": {"100 K": 0.426, "150 K": 0.601, "200 K": 0.725, "250 K": 0.814, "300 K": 0.88, "400 K": 0.965, "500 K": 1.02, "600 K": 1.05}, "notes_on_the_results": {"cautions": ["In cell 3, some interpolated modes away from Γ are imaginary, and are left out."]}}, "minimum_thermal_conductivity": {"method": "Cahill and Pohl's formula, for comparison, with the speeds of sound from Voigt's averages of VASP's r²SCAN+rVV10 elastic constants. For those a learned potential proposed how the ions follow a strain.", "known_error": "For about 75 oxides and nitrides, the value at 300 K was a median 1.0 times the measured one, and 0.7 to 1.6 for eight in ten. Such cells' Young's moduli average about a fifth under the measured ones, so the speeds are probably a tenth low.", "longitudinal_and_transverse_speeds_km_per_s": [5.82, 3.25], "at_300_k_w_per_m_k": 1.0, "at_high_temperature_w_per_m_k": 1.2}, "thermodynamics": {"method": "Our harmonic sums over the same r²SCAN+rVV10 modes of our DFT code, at constant volume.", "known_error": "They weren't checked against measurements. They leave out anharmonicity, expansion, the glass transition and the configurational entropy.", "heat_capacity_j_per_g_k": {"100 K": 0.246, "150 K": 0.378, "200 K": 0.488, "250 K": 0.578, "300 K": 0.651, "400 K": 0.755, "500 K": 0.82, "600 K": 0.863}, "vibrational_entropy_at_300_k_j_per_k_and_mole_of_atoms": 16.3, "zero_point_energy_mev_per_atom": 87.7}, "vibrations": {"method": "Our sums over the same harmonic r²SCAN+rVV10 modes and Allen–Feldman diffusivities of our DFT code, with the cells pooled. A participation ratio is 1 where all atoms share a mode's energy equally.", "known_error": "They weren't checked against measurements. In four cells of various glasses, VASP's wavenumbers agreed within about 5 cm⁻¹ (root mean square). So small a cell describes the lowest band poorly, and overstates a localised mode's participation ratio.", "columns": ["per cent of the modes", "their mean diffusivity in mm²/s", "per cent of the conductivity at 300 K", "their mean participation ratio at Γ", "per cent of the infrared intensity at Γ, by the Born charges of every cell"], "by_wavenumber_per_cm": {"0 to 100": [7.1, 0.687, 16.8, 0.17, 1.1], "100 to 200": [14.6, 0.546, 26.6, 0.37, 3.1], "200 to 300": [13.6, 0.495, 20.9, 0.48, 3.7], "300 to 400": [13.0, 0.43, 15.6, 0.45, 6.3], "400 to 500": [10.6, 0.322, 8.2, 0.42, 9.4], "500 to 600": [7.9, 0.26, 4.1, 0.32, 7.2], "600 to 700": [8.7, 0.262, 3.8, 0.31, 12.6], "700 to 800": [7.3, 0.185, 1.8, 0.22, 13.6], "800 to 900": [5.5, 0.149, 0.8, 0.12, 16.4], "900 to 1000": [6.2, 0.159, 0.8, 0.12, 14.7], "1000 to 1100": [4.3, 0.163, 0.4, 0.09, 8.7], "1100 to 1200": [1.1, 0.11, 0.1, 0.04, 2.9]}}, "dielectric_response": {"method": "Perturbation theory in r²SCAN+rVV10 by our DFT code, on a shifted 2×2×2 mesh, with the ions' part from the harmonic modes at Γ. One soft mode can dominate that part in a cell, so these are medians over every cell.", "known_error": "These weren't themselves checked against measurements. In 356 oxide cells both constants were a median 2% above those of a method in VASP, whose static constant erred by about 25% against measured oxides. That one was 1.6 to 1.8 times too high for five of nine films with much La or Zr, and only 0.4 to 0.6 of the four highest measured constants, those of Nb₂O₅, SrTa₂O₆, LaLuO₃ and a bismuth borate.", "electronic_dielectric_constant": 2.59, "static_dielectric_constant": 8.29, "mean_born_charges_e": {"Al": 2.59, "O": -1.76, "Si": 3.04, "Sr": 2.44}}, "run_times": ["r²SCAN+rVV10 relaxation, perturbation theory with a field and Allen–Feldman sums in our DFT code, 6 runs (98 to 105 atoms): 377 to 472 s each on 16 vCPUs (AMD EPYC)."]}